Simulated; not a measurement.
{"formula": "Co4GeN", "space_group": "C2/c", "property": "relaxed structure and formation energy", "method": {"name": "r²SCAN", "program": "dft", "known_error": "On magnetic metals in our tests, it missed measured formation enthalpies by 0.08 eV per atom and volumes by 2% on average. Its competing phases and elements may have used any of our builds. Put on one zero, their energies agreed within 0.13 meV per atom in nine of ten, but about one magnetic run in fifty ended in another state."}, "notes": ["A learned potential took the relaxation's first steps, and DFT finished it. No distortion of lower symmetry was looked for, except any that an order of spins or orbitals brings, so the crystal may be unstable against one.", "The hull is built from a list of measured and predicted phases of these elements, in the same method. Most of those were relaxed by a learned potential and then loosely by DFT, which in a few left the potential's cell as it was.", "In our tests the cohesive energies of 22 transition metals missed by 0.4 eV per atom on average, and a compound carries its elements' errors in proportion.", "The states at the Fermi level are averaged over about 0.1 eV.", "A label such as Co1 counts that element's sites, in the structure's order.", "Our list of phases has no other structure of this formula, so none was compared.", "r²SCAN can give a metal moments that are too large, or that the real one lacks, and can choose the wrong order.", "r²SCAN puts the magnetic metals Cr, Fe and Co too low in energy beside many of their compounds, so this crystal's energy above the hull may be too high."], "structure": {"cell": {"a": 11.422, "b": 4.542, "c": 5.108, "beta": 107.6}, "sites": [["Co", "8f", 0.094, 0.0943, 0.9385], ["Co", "8f", 0.1891, 0.4364, 0.6618], ["Ge", "4e", 0, 0.3646, 0.25], ["N", "4c", 0.25, 0.25, 0]], "relaxed_in": "r²SCAN", "before_relaxation": {"source": "a calculated one from the Alexandria database", "space_group": "C2/c", "cell": {"a": 11.398, "b": 4.62, "c": 5.046, "beta": 106.59}, "sites": [["Co", "8f", 0.0982, 0.0783, 0.9458], ["Co", "8f", 0.1864, 0.4363, 0.6595], ["Ge", "4e", 0, 0.365, 0.25], ["N", "4c", 0.25, 0.25, 0]]}}, "values": {"formation_energy_eV_per_atom": 0.116, "energy_above_hull_meV_per_atom": 173, "cohesive_energy_eV_per_atom": 4.48, "band_gap_eV": 0.0, "states_at_fermi_level_per_eV_per_atom": 0.49, "unenhanced_sommerfeld_coefficient_mJ_per_K2_per_mol_of_atoms": 1.16, "density_g_per_cm3": 8.48, "volume_Å3_per_atom": 10.52, "magnetic_order": "antiferromagnetic", "kind_of_order_is_decided_in_this_method": true, "net_moment_μB_per_formula_unit": 0.0, "dimensions_of_bonding": 3, "is_polar": false, "nearest_neighbours_Å": {"Co–N": 1.85, "Co–Ge": 2.41}, "neighbours": {"Co1": "1 N at 1.85 Å, 3 Ge (1 at 2.41, 1 at 2.49 and 1 at 2.74 Å) and 9 Co at 2.41 to 2.77 Å", "Co2": "2 N at 1.86 and 1.88 Å (132° apart), 2 Ge at 2.50 and 2.54 Å and 9 Co at 2.51 to 2.77 Å", "Ge": "10 Co at 2.41 to 2.74 Å and 2 Ge at 2.83 Å [anticuboctahedron]", "N": "6 Co (2 at 1.85, 2 at 1.86 and 2 at 1.88 Å) [NCo₆ octahedron, angles 84 to 96°]"}, "lowest_mixture_of_other_formulas": [{"formula": "Co", "share_of_atoms": 0.625}, {"formula": "Ge3N4", "space_group": "P6_3/m", "share_of_atoms": 0.292, "formation_energy_eV_per_atom": -0.164, "structure_is_from": "the Materials Project"}, {"formula": "CoGe", "space_group": "Pnma", "share_of_atoms": 0.083, "formation_energy_eV_per_atom": -0.104, "structure_is_by_analogy": true}], "energy_above_that_mixture_meV_per_atom": 173}, "notes_on_the_results": {"notes": ["The formation energy is relative to ferromagnetic fcc Co (lower in r²SCAN than its usual form), diamond Ge and N₂ molecules."]}, "run_times": {"relaxation_and_ground_state": ["The learned potential PET-OMat, first guess at the structure, which DFT may not use (12 atoms): 9 s on 4 vCPUs (Intel Xeon).", "r²SCAN single point, 2 runs (12 atoms): 15 s (75 k-points, spin-polarised) and 27 s (240 k-points, light settings) on 4 vCPUs (Intel Xeon).", "r²SCAN single point, 51 runs (spin-polarised): from 9 s to 68 s (both of those: 12 atoms, 240 k-points, light settings) on 16 vCPUs, summing to 21 min.", "r²SCAN relaxation, 3 runs (spin-polarised, 7 steps): from 27 s (12 atoms, 360 k-points) to 74 s (24 atoms, 168 k-points) on 16 vCPUs, summing to 2.4 min.", "r²SCAN single point, 3 runs (12 atoms, 240 k-points, spin-polarised, light settings): 2.1 to 3.8 min each on 16 vCPUs (AMD EPYC), summing to 9.4 min.", "r²SCAN single point with band energies (12 atoms, 768 k-points, bands at 498 k-points, spin-polarised): 64 s on 16 vCPUs (AMD EPYC).", "Together these used 9.1 vCPU-hours."]}}